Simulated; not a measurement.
{"formula": "Sr2AgCl6", "space_group": "P2_1/c", "property": "effective masses", "method": {"name": "r²SCAN+rVV10 without spin–orbit coupling or phonons, as the bare bands' conductivity masses, averaged over each edge's carriers at 300 K", "program": "The DFT code and BoltzTraP2 26.3.1"}, "notes": ["A carrier's mass is the harmonic mean over directions.", "The distance to the next band is the least at one k-point, among the states within 0.1 eV of the edge.", "A density-of-states mass is that of one band with both spins which would hold as many carriers.", "The moments are held in their order, which a real crystal may have lost at 300 K. Another order, even of nearly the same energy, can halve or double a heavy mass.", "Coordinates of k are in the reciprocal axes of the conventional cell.", "The remaining notes are on the crystal's structure and ground state.", "Without a U, the gap in r²SCAN+rVV10 of a compound with moments on an open d shell can be several times too narrow.", "r²SCAN+rVV10 can choose the wrong magnetic order, or give one to a crystal that really has none."], "caution": "Some of these results are doubtful; see the notes after them.", "structure": {"cell": {"a": 6.32, "b": 7.904, "c": 11.027, "beta": 124.39}, "sites": [["Ag", "2a", 0, 0, 0], ["Sr", "4e", 0.2894, 0.1192, 0.7402], ["Cl", "4e", 0.1404, 0.0284, 0.2556], ["Cl", "4e", 0.224, 0.6737, 0.0586], ["Cl", "4e", 0.3884, 0.161, 0.0538]], "relaxed_in": "r²SCAN+rVV10", "starting_structure": "a calculated one from the Alexandria database"}, "values": {"electron_mass_mₑ": 6.9, "electron_masses_by_direction_mₑ": {"at 13° from c": 3.5, "at 13° from the normal to the bc plane": 11, "along b": 17}, "electron_density_of_states_mass_mₑ": 5.4, "effective_density_of_conduction_states_at_300_K_per_cm3": 3.2e+20, "conduction_bottom_at": "near k = (0.19, 0, 0.19)", "distance_to_the_next_conduction_band_of_its_spin_eV": 0.0, "distance_to_the_conduction_bottom_of_the_other_spin_eV": 4.48, "hole_mass_mₑ": 5.5, "hole_masses_by_direction_mₑ": {"at 5° from the normal to the ab plane": 2.5, "along b": 12, "at 5° from a": 17}, "hole_density_of_states_mass_mₑ": 7.0, "effective_density_of_valence_states_at_300_K_per_cm3": 4.7e+20, "valence_top_at": "Γ", "distance_to_the_next_valence_band_of_its_spin_eV": 0.0, "distance_to_the_valence_top_of_the_other_spin_eV": 0.17}, "ground_state": {"method": "r²SCAN+rVV10", "program": "dft", "energy_above_hull_meV_per_atom": 14, "magnetic_order": "ferromagnetic", "kind_of_order_is_decided_in_this_method": false}, "notes_on_the_results": {"notes": ["The gap of these bands, 0.54 eV, is well under HSE06's, 1.48, so their edges may be other states than the real ones, or have other shapes.", "The remaining notes are on the crystal's structure and ground state.", "The magnetic order is undecided, since the lowest states are too close to rank with confidence.", "The gap depends on the order: in r²SCAN+rVV10 and on the same k-points, another state, with opposed spins and no net moment, has a gap that is 0.07 eV wider."], "on_the_method": {"known_error": "We have no test on magnets or on bands as narrow as its electrons' and holes', whose masses depend strongly on the functional, and whose real carriers often hop as small polarons."}}, "run_times": {"this_property": ["r²SCAN+rVV10 single point with band energies, 7 runs (18 atoms, 80 k-points, spin-polarised): from 17 s (bands at 5 k-points) to 2.0 min (bands at 320 k-points) on 16 vCPUs (Intel Xeon), summing to 6.9 min.", "BoltzTraP2, band interpolation and Boltzmann transport (18 atoms, 8 bands, 486 irreducible k-points): 15 s on 4 vCPUs (AMD EPYC).", "Together these used 1.9 vCPU-hours."]}}